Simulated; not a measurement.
{"formula": "Co3InSnS2", "space_group": "R-3m", "property": "point defect", "of": {"defect": "O on S's site"}, "method": {"name": "r²SCAN supercell at one k-point, searched from several starting structures in PBEsol, corrected for its size, and set against HSE06's band edges", "program": "VASP 6.6.1, with our DFT code for the band edges and the permittivity, and pydefect 0.10.1 for the correction", "known_error": "This sort of defect wasn't checked systematically, but donors' levels deeper than 0.1 eV were 0.4 eV from measured ones on average, and anion vacancies' 0.6 eV; formation energies were 0.5 eV off for Schottky and Frenkel pairs, nearly all in halides, and a like calculation of neutral oxygen vacancies was 0.8 eV off."}, "notes": ["Charges from +2 to −2 were calculated, in a supercell of 56 atoms whose images lie 10.5 Å apart. There, at one mean-value k-point, away from Γ, VASP relaxed 14 defect structures with PBEsol, and then, with r²SCAN, the best at each charge that the defect held. A relaxation stops, often at its first step in the second functional, once it is predicted to gain under 4 meV more in the first or 8 meV in the second, and that gain is counted. One that runs out of steps may have up to 50 meV left. The size correction (after Kumagai and Oba) uses a static permittivity of 51 to 52 by axis.", "O₂ is taken as no richer than at 1000 K and 1 bar, and all else is at 0 K.", "The remaining notes are on the crystal's structure and ground state.", "r²SCAN puts the magnetic metals Cr, Fe and Co too low in energy beside many of their compounds, so this crystal's energy above the hull may be too high."], "caution": "Some of these results are doubtful; see the notes after them.", "values": {"host_band_gap_eV": 0.72, "stable_charges": [1, 0], "transition_levels": [{"charges": "+1/0", "above_valence_band_eV": 0.29, "below_conduction_band_eV": 0.43}], "formation_energy_with_fermi_level_at_valence_band_top_eV": {"+1": 0.84, "0": 1.14}, "formation_energy_with_fermi_level_in_mid_gap_eV": 1.14, "growth_for_these_energies": {"favours_the_defect": "most", "chemical_potentials_from_elements_at_0_K_eV": {"O": -2.79, "S": -1.02}, "in_equilibrium_with": ["the phases into which the crystal would decompose, in its place", "elemental Co", "solid CoS from our own calculations", "solid Co₂Sn₃S₃ from Alexandria", "solid In₄SnS₄ from the Materials Project", "solid In₂O₃ from the Materials Project"]}, "unpaired_electrons": {"+1": 1, "0": 0}, "capture_of_a_carrier": {"charge_before": 1, "captures": "electron", "zero_phonon_line_eV": 0.43, "relaxation_energy_eV": 0.19, "mean_phonon_energy_meV": 26, "huang_rhys_factor": 7.5, "classical_barrier_to_nonradiative_capture_eV": 0.07, "emission_peak_if_radiative_eV": null, "emission_width_at_300_K_eV": null}}, "structure": {"cell": {"a": 5.252, "c": 13.528}, "sites": [["Co", "9d", 0.5, 0, 0.5], ["In", "3a", 0, 0, 0], ["Sn", "3b", 0, 0, 0.5], ["S", "6c", 0, 0, 0.279]], "relaxed_in": "r²SCAN", "starting_structure": "a calculated one from the Materials Project"}, "ground_state": {"method": "r²SCAN", "program": "our DFT code", "energy_above_hull_meV_per_atom": 34, "magnetic_order": "none"}, "notes_on_the_results": {"notes": ["Aligned by the mean electrostatic potential, HSE06's valence-band top lies 0.36 eV below r²SCAN's, and its conduction-band bottom 0.12 eV above r²SCAN's, whose gap is 0.24 eV with the supercell's settings. These values leave out spin–orbit coupling, which hardly changes the ground state's gap. Unless it is said below, a deep level stays put while those edges move, so its depth changes by that edge's shift.", "At a charge of 0, it has 3 Co at 1.88 Å, where S had 3 Co at 2.15 Å, and lies 0.3 Å off the site. At a charge of +1, with one unpaired electron and 84% of the atoms' spin on eight Co, it has 3 Co at 1.88 Å, where S had 3 Co at 2.15 Å, and lies 0.3 Å off the site.", "These energies put the crystal 34 meV per atom above its competing phases of other formulas, so it is taken as level with them, which narrows the chemical potentials' range or fixes them.", "At a charge of +1 the defect can capture an electron from the conduction-band bottom, which frees 0.43 eV. The atoms then move, by 1.7 amu^½ Å in mass-weighted distance, and give 0.19 eV to phonons, so the emission peaks at 0.24 eV. Of that relaxation, 0.03 eV is the correction for the cell's size, mostly for the ions' polarisation beyond it. The motion and its forces are only those within the cell. By the forces that set off that motion, the phonons' mean energy is 26 meV, and so the Huang–Rhys factor is 7.5. That makes the band 0.17 eV wide at half its height in the cold, and 0.24 eV at 300 K. The two states' parabolas cross 0.07 eV up, which is the classical barrier to capture without light. Any error in HSE06's gap passes into these energies. Stiff modes rule the phonons' mean energy, so the Huang–Rhys factor is a lower bound. By these energies so much of what the capture frees goes to phonons that it would hardly give light, so its peak and width are only for information. In our tests in GaN, this method's emission peaks were 0.15 to 0.9 eV too low.", "The level (+1/0) lies inside r²SCAN's own valence band, and would leave the gap if it moved with that edge to HSE06's. An electron that might trap itself beside it wasn't sought. Only the nearest neighbours are listed, so longer bonds may be left out. HSE06 may make the gap of a non-magnetic compound of Co far too wide, as it does pyrite's by over 1 eV, so levels may lie nearer one edge or both than is given. The edges' error also passes into the formation energies of charged states, and of those with a shallow or localised carrier.", "The remaining notes are on the crystal's structure and ground state.", "In r²SCAN, a gap as narrow as this crystal's is often half the real one, or less."]}, "run_times": {"this_property": ["Our DFT code, r²SCAN single point (7 atoms, 108 k-points): 7 s on 4 vCPUs (AMD EPYC).", "Our DFT code, HSE06 single point with band energies, 2 runs (7 atoms, 5×5×5 k-mesh): 35 s (bands at 3 k-points) and 49 s (bands at 5 k-points) on 16 vCPUs (AMD EPYC).", "Our DFT code, HSE06 single point (7 atoms, 5×5×5 k-mesh): 21 s on 16 vCPUs (AMD EPYC).", "Our DFT code, r²SCAN single point with band energies (7 atoms, 6×6×6 k-mesh, bands at 4 k-points): 7 s on 4 vCPUs (AMD EPYC).", "Our DFT code, r²SCAN DFPT Γ-point phonons, permittivity and Born charges with their ground state (7 atoms, 7×7×7 k-mesh, further k-points of its own for the field's response): 45 s on 16 vCPUs (AMD EPYC).", "pydefect, finite-size charge corrections, 15 runs: 2 to 5 s each on 4 vCPUs (Intel Xeon), summing to 39 s.", "Its runs, timed or not, include those on the perfect crystal, and any on an element, but not those behind its hull of competing phases."]}}